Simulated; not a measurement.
{"material": "ZrO2 with Al on 6.25% of the cation sites, Y on 6.25% of the cation sites and compensating vacancies on 3.12% of the O sites, stress-free", "series": ["Fluorite oxides with 2 Al on cation sites, 2 Y on cation sites and 2 anion vacancies, in a cell of 32 formula units, stress-free: the host changes", "ZrO2 with n Al on cation sites, n Y on cation sites and n anion vacancies, in a cell of 32 formula units, stress-free: the number n changes", "ZrO2 with 2 Al on cation sites, 2 X on cation sites and 2 anion vacancies, in a cell of 32 formula units, stress-free: the element X changes"], "method": "Plane-wave PAW DFT in our DFT code, with static nuclei, in a neutral periodic cell of 32 formula units, Zr28Al2Y2O62. Structures were searched with the learned potential PET-MAD, which also proposed the steps, and relaxed on r²SCAN+rVV10's forces at the k-point (¼, ¼, ¼). Values in r²SCAN, PBEsol and LDA are each relaxed again in that functional, on its own lattice, and HSE06's are single points on the r²SCAN+rVV10 structures. Energies, gaps and charges are taken on four k-points that include Γ, after a search for lower electronic states, which also tries spin in the main method, and in the others if the gap is narrow. A gap is between the last filled and the first empty level there, a defect's included. The smooth cutoff is centred at 570 eV, or 510 eV in HSE06. The cell's edges are free and its angles held. The polar phase's long axis is a, its polar and spacer layers alternate along b, and its polar axis is c. Space groups are those of the pure oxides. The starting state was tested for a plateau by relaxing its atoms further, towards 0.001 eV/Å, and then its cell if they moved, and any fall of over 0.5 meV per formula unit was kept. The reversed states and any minimum on a route weren't tested so. The cations are in one fixed quasi-random arrangement. Coordinations are Hoppe's effective ones, with their weighted bond lengths. The dopants' and vacancies' sites aren't searched again in the reversed state, so it can differ in energy. Uniform reversal is a climbing elastic band on which the rows of anions along c are held in step, as is the ions' net shift along a and b. The atoms are otherwise free. A barrier is its top over the starting state. That top wasn't tested for a second unstable direction, so a lower way may lie beside it. The polarisation is half the charge that a reversal moves along c, by Berry phases. Those phases, and the images' and the reversed state's energies, are at (¼, ¼, ¼). The steepest slope is the field along c at which the band's own path would run downhill throughout. Nothing is relaxed in a field, so it only estimates the intrinsic coercive field. Real films switch by nuclei and moving walls, at lower fields.", "known_errors": ["The checks against measurements give mean differences, for r²SCAN+rVV10 unless another method is named. Our marks were set beforehand. A value's is in brackets, and changes between compositions or stresses have to be within 50% of their size, with 80% going the right way.", "The polarisation by the tetragonal route, against spontaneous ones inferred from Y-doped HfO2 films: 12% off on 3 values (mark 20%). This met our marks.", "That polarisation, against √3 times the remanent one of (111) HfO2 films with Ce, Y or Zr: 2.1 times as large on 5 values (mark 20%); the changes are 46% off; 2 of 2 go the right way. This missed our marks. A remanent value counts only the part of a film that is polar and switches.", "The steepest slope of a uniform reversal's energy against its polarisation, on the route where it's least, against the coercive fields along c of (111) HfO2 films with Ce, Y or Zr: 7.7 times as large on 5 values (mark 50%). This missed our marks. Films switch by nuclei and moving walls.", "Barriers have no measured values. Other dopants weren't checked, nor the effects of vacancies or strain.", "VASP's r²SCAN+rVV10 differs by 4% on 22 barriers (of 74 meV per formula unit on average).", "In undoped crystals, on 24 barriers (of 106 meV per formula unit on average), the differences from the RPA are 5% for r²SCAN+rVV10, 7% for r²SCAN, 5% for PBEsol, 9% for LDA and 12% for HSE06.", "The free path is searched twice, the second time harder, and the lower sound one is kept. ", "Our DFT code warns that the Berry phases' mesh is coarse, but 2×2×4 k-points changed 15 polarisations by 0.3% at most.", "Another quasi-random arrangement of the dopants changed 48 uniform barriers by 11% on average, and 37 meV per formula unit at most."], "doubts": ["Some of these results are doubtful; see the notes after them."], "starting_state": {"r²SCAN+rVV10": {"a_b_c_A": [5.276, 5.072, 5.087], "volume_per_cation_site_A3": 34.03, "by_element": {"Al": {"coordination": 5.3, "bond_A": 1.918, "bader_charge_e": 2.58}, "Zr": {"coordination": 6.4, "bond_A": 2.133, "bader_charge_e": 2.68}, "Y": {"coordination": 6.2, "bond_A": 2.251, "bader_charge_e": 2.23}, "O": {"coordination": 3.2, "bond_A": 2.119, "bader_charge_e": -1.37}}, "mean_anion_shifts_from_fluorite_A": {"tetragonal_along_a": 0.364, "polar_along_c": 0.234, "antipolar_along_c": 0.265}}, "gap_eV": {"r²SCAN+rVV10": 3.79, "HSE06": 4.9}}, "uniform_reversal": {"by the tetragonal structure": {"motion": "The threefold oxygens go back through their fluorite sites, and the same layers end polar.", "no_band_to_a_reversed_state": "In r²SCAN+rVV10 the reversed state relaxed to a structure nearer to the tetragonal phase. It ended 0.34 Å rms from the pure tetragonal phase, with 5 atoms over 0.7 Å from its sites, and 15% of the way to the polar phase.", "r²SCAN+rVV10": {"tetragonal_minimum": "a distorted one, in which only 57% of the Hf and Zr that could have eight bonds keep them", "anions'_mean_travel_against_the_cations_A": 0.261, "effective_charge_of_an_anion_over_that_travel_e": -1.92, "images": {"charge_switched_uC_per_cm2": [0.0, 5.1, 10.9, 21.6, 29.8, 37.9, 45.8], "energy_meV_per_formula_unit": [0.0, 7.0, 14.7, 0.0, -21.8, -44.9, -55.7], "largest_force_left_eV_per_A": 0.03}}, "top": {"r²SCAN+rVV10": {"a_b_c_A": [5.262, 5.095, 5.093], "volume_per_cation_site_A3": 34.14, "by_element": {"Al": {"coordination": 4.4, "bond_A": 1.862, "bader_charge_e": 2.58}, "Zr": {"coordination": 6.2, "bond_A": 2.128, "bader_charge_e": 2.69}, "Y": {"coordination": 6.3, "bond_A": 2.253, "bader_charge_e": 2.24}, "O": {"coordination": 3.1, "bond_A": 2.111, "bader_charge_e": -1.37}}, "mean_anion_shifts_from_fluorite_A": {"tetragonal_along_a": 0.343, "polar_along_c": 0.166, "antipolar_along_c": 0.189}}, "gap_eV": {"r²SCAN+rVV10": 3.89, "HSE06": 5.01}}}, "with the layers changing roles": {"motion": "The spacer layers turn polar as the polar ones turn into spacers. Halfway is the Pbcn structure, or the tetragonal one where the antipolar shift vanishes.", "no_band_to_a_reversed_state": "In r²SCAN+rVV10 the reversed state relaxed to a structure nearer to the tetragonal phase. It ended 0.34 Å rms from the pure tetragonal phase, with 5 atoms over 0.7 Å from its sites, and 15% of the way to the polar phase."}, "across the cation planes": {"motion": "The threefold oxygens go on through a plane of cations, by the Pbcm structure. That moves charge the opposite way to the other two routes.", "no_band_to_a_reversed_state": "In r²SCAN+rVV10 the reversed state relaxed to a structure nearer to the tetragonal phase. It ended 0.35 Å rms from the pure tetragonal phase, with 4 atoms over 0.7 Å from its sites, and 20% of the way to the polar phase."}}, "notes_on_the_results": {"doubts": ["Of two searches for the stress-free polar phase, before any neutral vacancy was added, the less distorted cell was kept, which lay 13% of the way to another phase or variant. The other, at 38%, was 8 meV per formula unit lower in r²SCAN+rVV10."]}, "run_times": ["tighter r²SCAN+rVV10 relaxations of the phases in our DFT code, 11 runs (94 atoms): 56 to 218 s each on 8 vCPUs (AMD EPYC, Intel Xeon).", "one route's r²SCAN+rVV10 relaxations and elastic bands in our DFT code, with starts and steps from PET-MAD, 3 runs (94 atoms): 383 to 2,469 s each on 8 vCPUs (Intel Xeon).", "r²SCAN+rVV10 single points in our DFT code, with a search for lower electronic states and Bader charges (94 atoms): 1,673 s on 8 vCPUs (AMD EPYC).", "the phases, bands and saddle relaxed again in r²SCAN, in our DFT code, with steps from PET-MAD (94 atoms): 206 s on 8 vCPUs (AMD EPYC).", "tighter r²SCAN relaxations of the phases in our DFT code (94 atoms): 401 s on 8 vCPUs (Intel Xeon).", "r²SCAN single points in our DFT code, with a search for lower electronic states (94 atoms): 266 s on 8 vCPUs (AMD EPYC).", "the phases, bands and saddle relaxed again in PBEsol, in our DFT code, with steps from PET-MAD (94 atoms): 449 s on 8 vCPUs (Intel Xeon).", "tighter PBEsol relaxations of the phases in our DFT code (94 atoms): 132 s on 8 vCPUs (AMD EPYC).", "PBEsol single points in our DFT code, with a search for lower electronic states (94 atoms): 84 s on 8 vCPUs (AMD EPYC).", "the phases, bands and saddle relaxed again in LDA, in our DFT code, with steps from PET-MAD (94 atoms): 216 s on 8 vCPUs (AMD EPYC).", "tighter LDA relaxations of the phases in our DFT code (94 atoms): 113 s on 8 vCPUs (Intel Xeon).", "LDA single points in our DFT code, with a search for lower electronic states (94 atoms): 81 s on 8 vCPUs (AMD EPYC).", "HSE06 single points in our DFT code, with a search for lower electronic states (94 atoms): 36 s on one H100.", "r²SCAN+rVV10 single points in our DFT code, with a search for lower electronic states and Berry phases (94 atoms): 429 s on 8 vCPUs (Intel Xeon).", "r²SCAN+rVV10 single points in our DFT code, with a search for lower electronic states (94 atoms): 268 s on 8 vCPUs (Intel Xeon)."]}